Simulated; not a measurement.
{"formula": "Na4Ni3Sb2O10", "space_group": "C2/m", "property": "altermagnetism and spin splitting", "method": {"name": "r²SCAN+U (U = 2.4 eV on Ni)", "program": "dft", "known_error": "Its classing of a given order agreed with a second analysis for all 137 antiferromagnets in our tests, so it is as sure as the calculated order and structure."}, "notes": ["These values belong to the calculated collinear order, which may well not be the real one, and another order would have others.", "The values leave out spin–orbit coupling.", "The remaining notes are on the crystal's structure and ground state.", "In our tests on oxides of divalent Mn or Ni, the gap in r²SCAN with a U was mostly too narrow, by up to 1.8 eV.", "r²SCAN+U can choose the wrong magnetic order, or give one to a crystal that really has none."], "structure": {"cell": {"a": 5.265, "b": 15.297, "c": 5.646, "beta": 107.07}, "sites": [["Na", "4g", 0, 0.0941, 0], ["Na", "4g", 0, 0.3001, 0], ["Ni", "2c", 0, 0, 0.5], ["Ni", "4h", 0, 0.1998, 0.5], ["Sb", "4h", 0, 0.3969, 0.5], ["O", "4i", 0.2807, 0, 0.3052], ["O", "8j", 0.228, 0.3054, 0.7089], ["O", "8j", 0.2427, 0.1017, 0.6936]], "relaxed_in": "r²SCAN+U (U = 2.4 eV on Ni)", "starting_structure": "a calculated one from the Materials Project"}, "values": {"is_altermagnet": false, "largest_spin_moment_within_a_sphere_μB": 1.69}, "ground_state": {"method": "r²SCAN+U", "program": "dft", "energy_above_hull_meV_per_atom": 18, "magnetic_order": "antiferromagnetic"}, "notes_on_the_results": {"notes": ["In the calculated order, spins are opposed in half of the Ni2–Ni2 pairs at 3.05 Å and in none of the Ni1–Ni2 pairs at 3.06 Å. An element's sites are numbered as they come in the structure. The real crystal's pattern can be another.", "It isn't an altermagnet, since a translation takes one spin's atoms to the other's, which makes the two spins' bands the same at every k-point. None of the orders that were searched is one."]}}